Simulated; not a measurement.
{"film": "amorphous Ga–Zn oxide (Ga:Zn = 1:1)", "defect": "an oxygen vacancy", "method": "Plane-wave PAW DFT in VASP 6.6.1, with the potentials In_d, Ga_d_GW, Zn, O and H, at 450 eV, in a periodic amorphous cell of about 72 metal atoms, made self-consistent at the one k-point (¼, ¼, ¼). Each run begins with a rough one in PBEsol, which in a charged cell gives a BRMIX warning, as it starts from neutral atoms. Every run is a single point at a structure that r²SCAN relaxed in our DFT code, in a cell that a learned potential had quenched. A defect's structure is a minimum from a search about one site. It needn't be the lowest there, nor its charge the stable one. The cell has one defect for about 100 O, and a uniform background cancels any charge. Its O are matched to the perfect film's by the least movement, which also names any vacant site, and a distance from the defect is from the nearest of that site and its H. r²SCAN and LAK are meta-GGAs, and HSE06 is a screened hybrid. A shift is a core electron's binding energy, as XPS sees it, less its element's mean in the perfect cell. An initial-state shift has no hole, and is that of the depth of r²SCAN's 1s level, for the metals too. A shift with the hole comes from the cost in total energy of taking an electron from one atom's O 1s, In 3d, Ga 2p or Zn 2p shell and out of the cell, while the valence electrons relax, without spin, and the atoms and the other core electrons are held. That cost less the 1s level's depth is set against its mean over eight O, or two atoms of that metal, drawn at random from the perfect cell, and the difference is added to the initial-state shift. A defect's cell is aligned with the perfect one on the levels of the half of the atoms that lie furthest from the defect. The atoms described are any hydroxyl's O, the nearest metal to any H on metal and, where electrons are trapped, the nearby metal or pair of metals whose spheres gain most s electrons in r²SCAN. Beside an H, those must also match the metals that hold the electrons in our DFT code. If that leaves no O or no metal, the most changed one is added, which is that within 4 Å whose 1s level the defect moves most, up or down. In, Ga and Zn count as bonded to O within 2.65, 2.35 and 2.5 Å, and to H within 2.45, 2.2 and 2.25, and H to O within 1.3.", "film's_making": "The film is modelled by 8 cubic, periodic and stoichiometric cells of 162 atoms, with no surface and no hydrogen of their own. A learned potential cooled each from a melt, at 10 K/ps from 1,900 to 700 K, at no pressure. r²SCAN relaxed the cells to zero pressure, though a cube keeps a shear stress of about 1 GPa, and aged them: it put a vacancy (neutral, and +2) or a proton at each O, or a hydride beside each metal atom, relaxed, undid that and relaxed again, and kept any form that was over 0.04 eV lower with no O–O or metal–metal bond. A wider search can still find lower ones. A sputtered or ALD film isn't made so, and its structure may differ.", "known_errors": "An initial-state shift can have the wrong sign beside a defect: in our first 450 or so defects, r²SCAN's hole added 0.4 to 1.0 eV at a hydroxyl, and took 0.3 to 1.0 eV from a metal with trapped electrons, 0.2 ± 0.1 from a hydride's metal and 0.1 ± 0.2 from an O beside a vacancy. Beside a charged defect that was alone, with no free carriers, the shifts would be roughly 0.2 eV higher for each positive charge and lower for each negative one, which can be 100% of them, and that isn't added. The few drawn atoms leave the zero of the shifts with a hole unsure by about 0.04 eV, or 8% of a shift of 0.5 eV. In five defects' cells, a cutoff of 600 eV or four k-points moved r²SCAN's shifts by at most 0.01 eV, or 2% of their mean size. Between gases, such shifts were within about 5% of those of PySCF with all electrons, though each metal had only two or three gases. No larger cell was tried, and no second code has repeated a film.", "lab_check": "Against hydroxyls' measured O 1s shifts in eight crystalline hydroxides and oxyhydroxides, r²SCAN's were 14% (0.16 eV) off on average, mostly too small, which passes our bar of 25%. LAK's and HSE06's were 12% off. In amorphous InGaZnO₄, ZnGa₂O₄ and ZnAl₂O₄, seven separations of O 1s from a metal's line, less the same in that metal's own oxide, were 92% (0.23 eV) off in r²SCAN, which misses that bar, though the sources themselves scatter by 0.1 to 0.3 eV. The shifts of metal–metal bonds in GaSe and InSe had the right sign and were 33% too small, but are too few for a test. No shift at a vacancy or a hydride was checked.", "series": "XPS shifts: oxygen vacancies in amorphous Ga–Zn oxide (Ga:Zn = 1:1)", "cell": {"name": "cell 6, site 89", "atoms_with_no_defect": "Ga36 Zn36 O90", "side_Å": 12.66, "film's_density_g/cm³": 5.17}, "charge": "0", "metals_about_the_vacant_site_in_the_perfect_film": "Ga2Zn", "atoms_within_4_Å_of_the_defect_or_described_below,_by_their_numbers_in_this_cell,_xyz_in_Å": "the vacant site: 0.00 0.00 0.00; Ga 13: 0.02 1.04 1.15; Zn 45: -0.10 0.83 -1.43; Ga 6: 0.60 -2.75 -0.01; O 136: -1.17 -2.64 0.13; Zn 37: -2.59 -1.42 0.10; O 135: -0.04 -0.03 2.96; O 128: 2.93 -0.42 0.09; O 103: 1.86 0.68 -2.25; O 147: 1.72 1.90 1.65; O 79: -0.40 -0.14 -3.10; O 116: -1.16 2.32 1.80; O 157: -2.52 -0.56 1.88; O 100: 1.50 -2.38 -1.52; O 114: 1.42 -2.35 1.66; Ga 15: 2.60 -0.91 -1.66; O 92: -1.67 2.11 -2.01; O 139: -2.87 -0.66 -1.73; Ga 22: 3.12 1.38 0.55; Ga 12: 0.29 -1.84 3.07; Ga 30: -1.75 -1.31 -3.09; Ga 32: -3.25 1.15 -1.90; Zn 67: 3.21 -1.49 1.86", "atoms": [{"line": "O 1s of atom 92", "is": "the most changed O within 4 Å", "neighbours_(and_how_many_O_each_metal_has)": "Ga at 1.85 Å (4 O), Ga at 1.86 Å (4 O), Zn at 2.10 Å (3 O)", "from_the_defect_Å": 3.36, "in_the_perfect_film": "Ga at 1.87 Å (4 O), Ga at 1.88 Å (4 O), Zn at 1.99 Å (4 O)", "moved_from_there_Å": 0.06, "initial-state_shift_in_r²SCAN_eV": -0.34, "of_which_the_change_from_the_perfect_film_eV": -0.35, "shift_with_the_hole_eV": {"r²SCAN": -0.43, "LAK": -0.44, "HSE06": -0.45}}, {"line": "Ga 2p of atom 13", "is": "a metal with a share of the trapped electrons", "neighbours": "O at 1.86, 1.97 and 2.11 Å; nearest metal Zn at 2.59 Å", "from_the_defect_Å": 1.55, "in_the_perfect_film": "O at 1.81, 1.83, 1.89 and 1.90 Å; nearest metal Zn at 2.98 Å", "moved_from_there_Å": 0.42, "s_electrons_gained_in_r²SCAN": 0.14, "initial-state_shift_in_r²SCAN_eV": 0.06, "of_which_the_change_from_the_perfect_film_eV": -0.16, "shift_with_the_hole_eV": {"r²SCAN": -0.39, "LAK": -0.36, "HSE06": -0.43}}, {"line": "Zn 2p of atom 45", "is": "a metal with a share of the trapped electrons", "neighbours": "O at 1.96, 2.10 and 2.13 Å; nearest metal Ga at 2.59 Å", "from_the_defect_Å": 1.66, "in_the_perfect_film": "O at 1.92, 1.99, 1.99 and 2.03 Å; nearest metal Zn at 2.98 Å", "moved_from_there_Å": 0.35, "s_electrons_gained_in_r²SCAN": 0.06, "initial-state_shift_in_r²SCAN_eV": 0.63, "of_which_the_change_from_the_perfect_film_eV": 0.45, "shift_with_the_hole_eV": {"r²SCAN": 0.05, "LAK": 0.02, "HSE06": -0.01}}], "other_atoms_within_4_Å": {"columns": "the atom (and its neighbours), its distance from the defect in Å, its initial-state shift in r²SCAN, and the change in that from the perfect film, in eV", "rows": ["Ga 6 (4 O) 2.81 0.34 0.19", "O 136 (GaZn2) 2.89 -0.49 0.01", "Zn 37 (4 O) 2.95 -0.43 -0.08", "O 135 (Ga2Zn2, was Ga2Zn) 2.96 0.27 -0.28", "O 128 (Ga2Zn) 2.96 -0.18 -0.05", "O 103 (Ga2Zn) 3.00 -0.30 -0.22", "O 147 (Ga3) 3.05 0.25 -0.25", "O 79 (GaZn2) 3.13 -0.77 -0.03", "O 116 (GaZn3) 3.16 -0.53 -0.25", "O 157 (Zn4) 3.20 -0.64 -0.06", "O 100 (Ga2Zn) 3.20 0.38 0.21", "O 114 (Ga2Zn2) 3.21 0.79 -0.27", "Ga 15 (4 O) 3.22 -0.05 -0.04", "O 139 (Ga2Zn) 3.41 0.19 -0.02", "Ga 22 (4 O) 3.46 0.12 -0.11", "Ga 12 (4 O) 3.59 0.58 -0.11", "Ga 30 (4 O) 3.79 -0.25 -0.03", "Ga 32 (4 O) 3.94 -0.09 -0.13", "Zn 67 (4 O) 3.99 0.31 -0.10"]}, "initial-state_shifts_in_r²SCAN_of_the_cell's_89_O": {"mean_change_from_the_perfect_film_of_the_12_within_4_Å_eV": -0.13, "greatest_eV": {"here": 0.79, "at_the_same_sites_in_the_perfect_film": 1.06}, "number_over_+0.8_eV": {"here": 0, "at_the_same_sites_in_the_perfect_film": 1}}, "mean_seconds_for_one_hole_on_16_vCPUs,_with_the_last_two_starting_from_r²SCAN's_orbitals": {"the start in PBEsol": 274, "r²SCAN": 355, "LAK": 378, "HSE06": 2918}, "run_times": ["r²SCAN ground state, with core levels and field gradients, in VASP, 2 runs (161 to 162 atoms): 445 to 529 s each on 16 vCPUs (AMD EPYC, Intel Xeon).", "single points with a core hole in r²SCAN, then LAK, then HSE06, in VASP, 3 runs (161 atoms): 3,255 to 4,316 s each on 16 vCPUs (AMD EPYC).", "LAK ground state, with core levels and field gradients, in VASP (161 atoms): 602 s on 16 vCPUs (AMD EPYC).", "HSE06 ground state, with core levels and field gradients, in VASP (161 atoms): 2,569 s on 16 vCPUs (Intel Xeon)."]}